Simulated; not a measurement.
{"material": "amorphous La₀.₅Sm₀.₅O₁.₀₉N₀.₂₇ on Si", "family": "amorphous insulators on silicon, germanium and other cubic channels", "design": {"channel": "Si", "host": "La", "guest": "Sm", "share": 0.5, "nitrogen": 0.2}, "what": "one periodic stack of amorphous La₀.₅Sm₀.₅O₁.₀₉N₀.₂₇ and Si(001), with two interfaces", "formula": "La22Sm22N14O61Si88", "method": "A stack is periodic, with two abrupt interfaces on Si(001), and has no native oxide, interlayer, hydrogen or fixed charge. The insulator has just enough extra anions to take the electrons of the faces' cut bonds. The insulator was melted and quenched between the faces by the learned potential PET-MAD, with every mass set to 25 u, under restraints that keep the channel whole, its back bonds free of anions, the anions apart and the film unpolarised. Then r²SCAN relaxed it for up to about eight steps at one k-point, with the channel's inner planes held, and lined up the two sides by the potentials at their atoms. The insulator's edges are medians over 6 cells of the glass alone, which PET-MAD quenched and r²SCAN relaxed. They are from PBE0 with 1/ε∞ of exact exchange, in one snapshot of PET-MAD's zero-point and 300 K vibrations. The channel's edges are HSE06's at r²SCAN's lattice, with the valence edge raised as spin–orbit coupling raises r²SCAN's. The code is our DFT code, but for the channel's lattice and spin–orbit shift and the glass's ε∞, which are VASP's.", "check_against_measurements": {"summary": "This method failed its check, against internal photoemission from one group on 12 channels and photoemission from seven groups on silicon. Between channels, a change in the insulator's conduction edge over the channel's valence edge was 0.68 eV off (root mean square), where 0.5 was allowed and predicting no change gives 0.70. A change of insulator was 0.69 eV off for electrons, against 0.64, and 0.87 for holes, against 0.92. Without silica, both were about twice as far off as predicting no change. Against internal photoemission, the conduction edges of insulators other than silica lay 0.5 eV too low on silicon, on average, and 0.5 eV too high on germanium. Barriers for holes were 0.7 eV too high on average, and Al₂O₃'s and HfO₂'s on silicon 0.9 to 2.3 eV too high. Nine of the alloy channels weren't compared, SiGe among them. The channel's gap, which the barrier for electrons subtracts, is unchecked, as are the density, the permittivity and the bonds.", "properties": {}}, "known_limit": "Where our DFT code holds a lanthanide's 4f shell in the core, it uses pslibrary's PAW files with an added f projector. That projector was set by agreement with VASP, so a repeat in VASP isn't wholly independent.", "caveats": ["The potential feels no long-range field, and it sets where the ions near the interface end up, and so the interface's dipole. Melting eight pairs again in r²SCAN moved their mean barriers by up to 0.7 eV, and the standard errors leave that out.", "A stack has a gap if r²SCAN gives it over 0.3 eV at its one k-point. The others are averaged in, and the mean is unsound if they are the majority.", "The learned potential treated Sm as Y. DFT has Sm with its 4f shell in the core, so the edges leave out any 4f levels.", "By our own rule, a cell is partly crystallised if its cations' strongest Bragg peak is over half a perfect crystal's. Glassy ones have 0.15 to 0.4 of it, and some lie between.", "The hybrid's gaps of these glasses can miss those of real films by about 2 eV either way. Silica's is 9.9 eV against a measured 8.9 (Afanas'ev and Stesmans, 2000)."], "against_photoemission": "This very pair wasn't compared. In the check's AlLaO₃ on Si, the insulator's conduction edge over the channel's valence edge is within 0.1 eV of one group's measured value, and the barrier for holes is 0.36 eV above what follows from that group's gap of the insulator. In the check's LaLuO₃ on Si, the insulator's conduction edge over the channel's valence edge is 0.12 eV below one group's measured value, and the barrier for holes is 0.21 eV above what follows from that group's gap of the insulator. In the check's LaScO₃ on Si, the insulator's conduction edge over the channel's valence edge is 0.18 eV below one group's measured value, and the barrier for holes is within 0.1 eV of what follows from that group's gap of the insulator. Nitrogen moves the valence edge, and this design may miss by another amount.", "this_stack": {"electron_barrier_ev": 1.203, "hole_barrier_ev": 1.082, "r2scan_gap_at_one_k_point_ev": 0.678}, "mean_of_all_stacks": {"electron_barrier_ev": 1.211, "hole_barrier_ev": 1.074, "percent_with_a_gap": 90.0}, "partly_crystallised": false, "strongest_bragg_peak_of_the_cations": 0.324, "mean_atom_of_the_channel_faces": {"bonds_to_insulator_anions": 2.0, "bonds_to_insulator_cations": 0.0, "bonds_along_the_face": 0.0, "share_with_under_four_bonds": 0.0}, "largest_force_left_ev_angstrom": 0.75, "quench_ps": 13.8, "structure_from_learned_potential": {"lattice_angstrom": [[10.88, 0.0, 0.0], [0.0, 10.88, 0.0], [0.0, 0.0, 32.806]], "sites_fractional": [["Si", 0.9972, 0.9774, 0.4194], ["Si", 0.2878, 0.279, 0.4177], ["Si", 0.9755, 0.4922, 0.408], ["Si", 0.2776, 0.7546, 0.4207], ["Si", 0.4772, 0.9794, 0.4207], ["Si", 0.7682, 0.2775, 0.4186], ["Si", 0.4821, 0.4937, 0.4131], ["Si", 0.7856, 0.7628, 0.4148], ["Si", 0.132, 0.3757, 0.375], ["Si", 0.3783, 0.1231, 0.3758], ["Si", 0.1334, 0.8677, 0.3769], ["Si", 0.375, 0.6285, 0.3716], ["Si", 0.6239, 0.3752, 0.3745], ["Si", 0.8804, 0.1259, 0.3797], ["Si", 0.6272, 0.8748, 0.3784], ["Si", 0.8733, 0.6295, 0.3672], ["Si", 0.0018, 0.2487, 0.3342], ["Si", 0.2496, 0.0003, 0.3337], ["Si", 0.0071, 0.7551, 0.3311], ["Si", 0.2495, 0.5022, 0.3315], ["Si", 0.501, 0.2479, 0.3328], ["Si", 0.7515, 0.0028, 0.3354], ["Si", 0.505, 0.7534, 0.3327], ["Si", 0.7449, 0.4981, 0.3306], ["Si", 0.125, 0.125, 0.2902], ["Si", 0.375, 0.375, 0.2902], ["Si", 0.125, 0.625, 0.2902], ["Si", 0.375, 0.875, 0.2902], ["Si", 0.625, 0.125, 0.2902], ["Si", 0.875, 0.375, 0.2902], ["Si", 0.625, 0.625, 0.2902], ["Si", 0.875, 0.875, 0.2902], ["Si", 0.0, 0.0, 0.2487], ["Si", 0.25, 0.25, 0.2487], ["Si", 0.0, 0.5, 0.2487], ["Si", 0.25, 0.75, 0.2487], ["Si", 0.5, 0.0, 0.2487], ["Si", 0.75, 0.25, 0.2487], ["Si", 0.5, 0.5, 0.2487], ["Si", 0.75, 0.75, 0.2487], ["Si", 0.125, 0.375, 0.2073], ["Si", 0.375, 0.125, 0.2073], ["Si", 0.125, 0.875, 0.2073], ["Si", 0.375, 0.625, 0.2073], ["Si", 0.625, 0.375, 0.2073], ["Si", 0.875, 0.125, 0.2073], ["Si", 0.625, 0.875, 0.2073], ["Si", 0.875, 0.625, 0.2073], ["Si", 0.0, 0.25, 0.1658], ["Si", 0.25, 0.0, 0.1658], ["Si", 0.0, 0.75, 0.1658], ["Si", 0.25, 0.5, 0.1658], ["Si", 0.5, 0.25, 0.1658], ["Si", 0.75, 0.0, 0.1658], ["Si", 0.5, 0.75, 0.1658], ["Si", 0.75, 0.5, 0.1658], ["Si", 0.125, 0.125, 0.1244], ["Si", 0.375, 0.375, 0.1244], ["Si", 0.125, 0.625, 0.1244], ["Si", 0.375, 0.875, 0.1244], ["Si", 0.625, 0.125, 0.1244], ["Si", 0.875, 0.375, 0.1244], ["Si", 0.625, 0.625, 0.1244], ["Si", 0.875, 0.875, 0.1244], ["Si", 0.9985, 0.9991, 0.0832], ["Si", 0.2517, 0.25, 0.081], ["Si", 0.0038, 0.4971, 0.0826], ["Si", 0.2443, 0.7539, 0.0852], ["Si", 0.4992, 0.0008, 0.0827], ["Si", 0.7461, 0.2525, 0.084], ["Si", 0.5016, 0.4978, 0.0822], ["Si", 0.7511, 0.7487, 0.0813], ["Si", 0.1277, 0.3752, 0.0384], ["Si", 0.3769, 0.1236, 0.0392], ["Si", 0.1156, 0.8678, 0.0418], ["Si", 0.3704, 0.6308, 0.0462], ["Si", 0.6203, 0.3662, 0.0395], ["Si", 0.8718, 0.1268, 0.0446], ["Si", 0.6237, 0.8761, 0.0404], ["Si", 0.8804, 0.6208, 0.0406], ["Si", 0.9787, 0.2593, 0.0014], ["Si", 0.2556, 0.9789, 0.0034], ["Si", 0.0205, 0.7231, 0.9959], ["Si", 0.2393, 0.5296, 0.0019], ["Si", 0.5187, 0.2205, 0.9929], ["Si", 0.7375, 0.0207, 0.0015], ["Si", 0.4691, 0.7696, 0.0032], ["Si", 0.7735, 0.4721, 0.0028], ["N", 0.3738, 0.8675, 0.4376], ["Sm", 0.7872, 0.9617, 0.5884], ["O", 0.1875, 0.0121, 0.9605], ["O", 0.8079, 0.9644, 0.9622], ["O", 0.4421, 0.9841, 0.691], ["O", 0.6813, 0.3511, 0.8924], ["O", 0.6883, 0.5225, 0.6285], ["O", 0.871, 0.3909, 0.4258], ["N", 0.1045, 0.3188, 0.5955], ["O", 0.8516, 0.2996, 0.6611], ["O", 0.5806, 0.4578, 0.7216], ["N", 0.8317, 0.6209, 0.7296], ["O", 0.2289, 0.8802, 0.6468], ["La", 0.6276, 0.1221, 0.8909], ["Sm", 0.6329, 0.6521, 0.7512], ["Sm", 0.5326, 0.1682, 0.6818], ["O", 0.3968, 0.2008, 0.734], ["O", 0.5466, 0.5681, 0.451], ["La", 0.8508, 0.0932, 0.6884], ["O", 0.108, 0.1579, 0.6925], ["O", 0.3262, 0.483, 0.9653], ["Sm", 0.2734, 0.3345, 0.9237], ["O", 0.6125, 0.626, 0.8914], ["O", 0.3626, 0.8733, 0.9887], ["La", 0.0696, 0.6207, 0.8899], ["Sm", 0.7042, 0.6315, 0.5689], ["La", 0.5148, 0.422, 0.5054], ["Sm", 0.8135, 0.9106, 0.8234], ["O", 0.0108, 0.1938, 0.958], ["N", 0.4692, 0.2694, 0.9481], ["O", 0.2206, 0.0915, 0.5501], ["La", 0.528, 0.7886, 0.8485], ["La", 0.3214, 0.278, 0.5819], ["O", 0.1055, 0.9054, 0.881], ["La", 0.5189, 0.3273, 0.7762], ["O", 0.8764, 0.3673, 0.9866], ["O", 0.3786, 0.6398, 0.635], ["Sm", 0.0393, 0.5319, 0.5744], ["O", 0.4783, 0.9637, 0.8924], ["La", 0.4882, 0.8438, 0.6387], ["N", 0.1397, 0.8242, 0.7315], ["Sm", 0.9348, 0.8271, 0.7386], ["O", 0.3079, 0.7154, 0.8677], ["La", 0.7265, 0.7511, 0.9378], ["O", 0.8705, 0.8724, 0.6763], ["O", 0.1413, 0.5981, 0.8193], ["Sm", 0.8022, 0.1976, 0.7866], ["La", 0.1793, 0.8176, 0.8081], ["O", 0.3986, 0.429, 0.8848], ["Sm", 0.5148, 0.5143, 0.6618], ["O", 0.6796, 0.0837, 0.639], ["La", 0.2825, 0.0393, 0.4827], ["Sm", 0.8516, 0.4882, 0.4932], ["O", 0.9887, 0.562, 0.6411], ["Sm", 0.0464, 0.3515, 0.6572], ["O", 0.7247, 0.2555, 0.4657], ["O", 0.5242, 0.567, 0.8079], ["O", 0.9537, 0.7765, 0.8046], ["O", 0.1351, 0.6282, 0.9832], ["La", 0.193, 0.4718, 0.4778], ["O", 0.9661, 0.7637, 0.9514], ["O", 0.5311, 0.6413, 0.5354], ["O", 0.6924, 0.7911, 0.6127], ["Sm", 0.3495, 0.6469, 0.5677], ["La", 0.9527, 0.5409, 0.7886], ["N", 0.6916, 0.1986, 0.7275], ["La", 0.6936, 0.2991, 0.5981], ["O", 0.8863, 0.532, 0.8598], ["O", 0.6338, 0.1192, 0.9845], ["O", 0.8874, 0.8713, 0.4289], ["O", 0.2383, 0.6781, 0.4616], ["O", 0.054, 0.001, 0.4652], ["La", 0.9073, 0.3315, 0.9071], ["N", 0.89, 0.6339, 0.5404], ["O", 0.1894, 0.4575, 0.6939], ["Sm", 0.2287, 0.9875, 0.7001], ["O", 0.5317, 0.2337, 0.5471], ["La", 0.5321, 0.9947, 0.7676], ["O", 0.8043, 0.1565, 0.5606], ["O", 0.2212, 0.2318, 0.4606], ["N", 0.3829, 0.3915, 0.4367], ["O", 0.8809, 0.018, 0.7643], ["Sm", 0.7816, 0.3977, 0.7162], ["La", 0.3017, 0.8859, 0.9121], ["Sm", 0.5319, 0.4751, 0.9341], ["O", 0.7437, 0.4043, 0.79], ["N", 0.0998, 0.4242, 0.9045], ["La", 0.1939, 0.3058, 0.7424], ["O", 0.006, 0.5608, 0.451], ["La", 0.1674, 0.6681, 0.6674], ["O", 0.3747, 0.8492, 0.5726], ["Sm", 0.1813, 0.9033, 0.5842], ["O", 0.706, 0.4402, 0.5402], ["N", 0.3176, 0.4545, 0.5403], ["Sm", 0.6542, 0.1103, 0.5082], ["Sm", 0.9853, 0.004, 0.9253], ["O", 0.8775, 0.1232, 0.8834], ["O", 0.3176, 0.3766, 0.7927], ["O", 0.3795, 0.8954, 0.8013], ["Sm", 0.7955, 0.6848, 0.6623], ["O", 0.7229, 0.5322, 0.9611], ["N", 0.6383, 0.1224, 0.8186], ["Sm", 0.6893, 0.495, 0.8485], ["O", 0.9824, 0.9478, 0.5674], ["O", 0.9608, 0.3448, 0.7516], ["La", 0.9157, 0.8233, 0.5053], ["O", 0.7618, 0.7029, 0.4602], ["Sm", 0.3344, 0.5304, 0.8339], ["La", 0.017, 0.1923, 0.5449], ["O", 0.5181, 0.7049, 0.9622], ["N", 0.7195, 0.9077, 0.5258], ["O", 0.7262, 0.8691, 0.881], ["N", 0.5104, 0.0347, 0.4681], ["O", 0.1578, 0.6945, 0.5843], ["N", 0.657, 0.8255, 0.7898], ["La", 0.5645, 0.7888, 0.4836], ["O", 0.5897, 0.7015, 0.6877], ["O", 0.011, 0.397, 0.5182], ["O", 0.489, 0.3186, 0.6376]]}, "structure_after_r2scan": {"lattice_angstrom": [[10.88, 0.0, 0.0], [0.0, 10.88, 0.0], [0.0, 0.0, 32.806]], "sites_fractional": [["Si", 0.9998, 0.9753, 0.418], ["Si", 0.2888, 0.2732, 0.4181], ["Si", 0.9779, 0.4941, 0.4047], ["Si", 0.2779, 0.7508, 0.4192], ["Si", 0.4713, 0.9803, 0.418], ["Si", 0.7721, 0.2775, 0.4148], ["Si", 0.488, 0.4858, 0.4117], ["Si", 0.7853, 0.7648, 0.4123], ["Si", 0.1353, 0.3732, 0.3747], ["Si", 0.3768, 0.1237, 0.3741], ["Si", 0.1347, 0.8645, 0.3762], ["Si", 0.3794, 0.6247, 0.3717], ["Si", 0.625, 0.3705, 0.3722], ["Si", 0.8844, 0.1241, 0.3785], ["Si", 0.6261, 0.8765, 0.3773], ["Si", 0.8729, 0.6303, 0.365], ["Si", 0.003, 0.2499, 0.3335], ["Si", 0.2487, 0.9988, 0.3329], ["Si", 0.0073, 0.7561, 0.3301], ["Si", 0.2512, 0.5017, 0.3314], ["Si", 0.4999, 0.2469, 0.3313], ["Si", 0.7529, 0.0027, 0.3346], ["Si", 0.5045, 0.7529, 0.3323], ["Si", 0.7443, 0.4972, 0.3296], ["Si", 0.125, 0.125, 0.2902], ["Si", 0.375, 0.375, 0.2902], ["Si", 0.125, 0.625, 0.2902], ["Si", 0.375, 0.875, 0.2902], ["Si", 0.625, 0.125, 0.2902], ["Si", 0.875, 0.375, 0.2902], ["Si", 0.625, 0.625, 0.2902], ["Si", 0.875, 0.875, 0.2902], ["Si", 0.0, 0.0, 0.2487], ["Si", 0.25, 0.25, 0.2487], ["Si", 0.0, 0.5, 0.2487], ["Si", 0.25, 0.75, 0.2487], ["Si", 0.5, 0.0, 0.2487], ["Si", 0.75, 0.25, 0.2487], ["Si", 0.5, 0.5, 0.2487], ["Si", 0.75, 0.75, 0.2487], ["Si", 0.125, 0.375, 0.2073], ["Si", 0.375, 0.125, 0.2073], ["Si", 0.125, 0.875, 0.2073], ["Si", 0.375, 0.625, 0.2073], ["Si", 0.625, 0.375, 0.2073], ["Si", 0.875, 0.125, 0.2073], ["Si", 0.625, 0.875, 0.2073], ["Si", 0.875, 0.625, 0.2073], ["Si", 0.0, 0.25, 0.1658], ["Si", 0.25, 0.0, 0.1658], ["Si", 0.0, 0.75, 0.1658], ["Si", 0.25, 0.5, 0.1658], ["Si", 0.5, 0.25, 0.1658], ["Si", 0.75, 0.0, 0.1658], ["Si", 0.5, 0.75, 0.1658], ["Si", 0.75, 0.5, 0.1658], ["Si", 0.125, 0.125, 0.1244], ["Si", 0.375, 0.375, 0.1244], ["Si", 0.125, 0.625, 0.1244], ["Si", 0.375, 0.875, 0.1244], ["Si", 0.625, 0.125, 0.1244], ["Si", 0.875, 0.375, 0.1244], ["Si", 0.625, 0.625, 0.1244], ["Si", 0.875, 0.875, 0.1244], ["Si", 0.9997, 0.9989, 0.0825], ["Si", 0.2525, 0.2494, 0.0823], ["Si", 0.0047, 0.497, 0.0838], ["Si", 0.2452, 0.7539, 0.0845], ["Si", 0.5013, 0.9967, 0.0831], ["Si", 0.7503, 0.2493, 0.0838], ["Si", 0.5034, 0.4964, 0.0822], ["Si", 0.7521, 0.7469, 0.0819], ["Si", 0.1301, 0.3767, 0.0404], ["Si", 0.3767, 0.1214, 0.0417], ["Si", 0.1184, 0.8709, 0.0401], ["Si", 0.3733, 0.63, 0.0456], ["Si", 0.6235, 0.3625, 0.04], ["Si", 0.8769, 0.1278, 0.0424], ["Si", 0.6268, 0.8725, 0.0402], ["Si", 0.8818, 0.6185, 0.0421], ["Si", 0.9866, 0.2668, 0.0002], ["Si", 0.2601, 0.9842, 0.0019], ["Si", 0.0204, 0.72, 0.9975], ["Si", 0.2378, 0.5295, 0.0025], ["Si", 0.5198, 0.2122, 0.9969], ["Si", 0.7391, 0.0191, 0.0014], ["Si", 0.4685, 0.7705, 0.0026], ["Si", 0.7793, 0.4676, 0.004], ["N", 0.3714, 0.8671, 0.4337], ["Sm", 0.7842, 0.9658, 0.5901], ["O", 0.2061, 0.0219, 0.9566], ["O", 0.8102, 0.9614, 0.9625], ["O", 0.4661, 0.9812, 0.7025], ["O", 0.7124, 0.318, 0.9006], ["O", 0.6778, 0.5157, 0.6319], ["O", 0.8726, 0.3925, 0.4208], ["N", 0.0899, 0.3244, 0.5937], ["O", 0.8474, 0.2943, 0.6569], ["O", 0.5679, 0.4589, 0.7216], ["N", 0.8259, 0.6353, 0.7289], ["O", 0.2632, 0.8976, 0.6511], ["La", 0.5629, 0.1626, 0.8915], ["Sm", 0.627, 0.6566, 0.7537], ["Sm", 0.5305, 0.1734, 0.6842], ["O", 0.3882, 0.2048, 0.7353], ["O", 0.562, 0.5529, 0.4493], ["La", 0.8523, 0.0973, 0.6887], ["O", 0.1139, 0.1535, 0.697], ["O", 0.3158, 0.4768, 0.9642], ["Sm", 0.2502, 0.2974, 0.9356], ["O", 0.6204, 0.6033, 0.8951], ["O", 0.3662, 0.8779, 0.9896], ["La", 0.0491, 0.6152, 0.89], ["Sm", 0.6909, 0.633, 0.5694], ["La", 0.4999, 0.4281, 0.5051], ["Sm", 0.827, 0.9172, 0.8292], ["O", 0.0403, 0.2112, 0.9571], ["N", 0.4591, 0.2576, 0.9531], ["O", 0.2112, 0.113, 0.5514], ["La", 0.5458, 0.7574, 0.8523], ["La", 0.3098, 0.2882, 0.5816], ["O", 0.1102, 0.8599, 0.8856], ["La", 0.5064, 0.3416, 0.778], ["O", 0.8838, 0.3707, 0.9836], ["O", 0.3853, 0.665, 0.628], ["Sm", 0.0372, 0.5375, 0.5724], ["O", 0.4616, 0.958, 0.8806], ["La", 0.4968, 0.8498, 0.648], ["N", 0.1358, 0.8026, 0.7293], ["Sm", 0.9313, 0.8309, 0.7379], ["O", 0.3264, 0.7067, 0.8638], ["La", 0.7262, 0.7469, 0.9432], ["O", 0.8744, 0.8813, 0.6711], ["O", 0.1277, 0.5956, 0.8222], ["Sm", 0.7957, 0.208, 0.7875], ["La", 0.1811, 0.801, 0.8082], ["O", 0.4441, 0.3763, 0.8825], ["Sm", 0.4821, 0.5132, 0.6624], ["O", 0.6729, 0.0834, 0.6398], ["La", 0.2862, 0.0262, 0.4887], ["Sm", 0.8327, 0.4954, 0.4885], ["O", 0.9844, 0.5636, 0.6422], ["Sm", 0.0457, 0.3589, 0.6573], ["O", 0.7293, 0.2587, 0.4621], ["O", 0.5254, 0.5581, 0.8109], ["O", 0.9539, 0.7773, 0.8059], ["O", 0.1332, 0.6249, 0.9829], ["La", 0.1824, 0.4684, 0.4751], ["O", 0.9618, 0.7593, 0.9535], ["O", 0.5231, 0.6466, 0.531], ["O", 0.6811, 0.7943, 0.6142], ["Sm", 0.3351, 0.6717, 0.5611], ["La", 0.9456, 0.5424, 0.7872], ["N", 0.6956, 0.2093, 0.7273], ["La", 0.683, 0.3015, 0.5985], ["O", 0.8858, 0.5028, 0.8611], ["O", 0.6305, 0.1115, 0.9844], ["O", 0.8861, 0.8733, 0.426], ["O", 0.2423, 0.6734, 0.4602], ["O", 0.0534, 0.9971, 0.464], ["La", 0.9267, 0.3053, 0.8998], ["N", 0.879, 0.6403, 0.5393], ["O", 0.2347, 0.4676, 0.6821], ["Sm", 0.247, 0.983, 0.7138], ["O", 0.5141, 0.2393, 0.545], ["La", 0.5209, 0.005, 0.7762], ["O", 0.7968, 0.1628, 0.5603], ["O", 0.2239, 0.2247, 0.4605], ["N", 0.3837, 0.3886, 0.4347], ["O", 0.8758, 0.0243, 0.764], ["Sm", 0.7756, 0.4087, 0.7106], ["La", 0.3143, 0.8596, 0.9134], ["Sm", 0.5225, 0.4682, 0.9408], ["O", 0.7538, 0.42, 0.7863], ["N", 0.138, 0.4204, 0.8936], ["La", 0.2004, 0.3191, 0.7367], ["O", 0.0041, 0.5657, 0.4474], ["La", 0.1738, 0.6797, 0.6656], ["O", 0.3329, 0.8762, 0.5487], ["Sm", 0.1749, 0.928, 0.5885], ["O", 0.692, 0.4386, 0.5401], ["N", 0.2952, 0.4672, 0.5391], ["Sm", 0.6471, 0.119, 0.5067], ["Sm", 0.9992, 0.9812, 0.9277], ["O", 0.9225, 0.0978, 0.8767], ["O", 0.3009, 0.3812, 0.7922], ["O", 0.3353, 0.9221, 0.7828], ["Sm", 0.801, 0.683, 0.6603], ["O", 0.7158, 0.5346, 0.9658], ["N", 0.6146, 0.1786, 0.8202], ["Sm", 0.6783, 0.4577, 0.852], ["O", 0.9789, 0.9599, 0.564], ["O", 0.9746, 0.3733, 0.7403], ["La", 0.9088, 0.831, 0.5047], ["O", 0.7597, 0.7066, 0.4577], ["Sm", 0.3048, 0.4959, 0.8471], ["La", 0.0076, 0.1992, 0.5413], ["O", 0.5032, 0.7134, 0.9582], ["N", 0.7139, 0.9088, 0.5242], ["O", 0.7399, 0.8354, 0.8835], ["N", 0.5041, 0.034, 0.4656], ["O", 0.1462, 0.7134, 0.5897], ["N", 0.6516, 0.8368, 0.7946], ["La", 0.5625, 0.7954, 0.4814], ["O", 0.572, 0.7026, 0.6899], ["O", 0.9988, 0.4012, 0.5139], ["O", 0.4796, 0.3164, 0.6348]]}, "definitions": "The barrier for holes is the channel's valence edge less the insulator's, and that for electrons is the insulator's conduction edge less the channel's. By our own rule, the glass's valence edge passes over one filled level for every 20 anions, which in oxides usually puts it 0.2 to 0.7 eV under the highest, and with nitrogen can put it further. Its conduction edge passes over up to as many empty levels that are spread over fewer than ten atoms.", "run_times": ["r²SCAN and HSE06 on the channel's crystal in our DFT code (8 atoms): 26 s on 16 vCPUs (Intel Xeon).", "melt, quench and vibrations of the glass with PET-MAD, 6 runs (90 atoms): 851 to 1,238 s each on 4 vCPUs (AMD EPYC, Intel Xeon).", "r²SCAN relaxation of the glass in our DFT code, 6 runs (90 atoms): 146 to 1,116 s each on 16 vCPUs (AMD EPYC, Intel Xeon).", "levels of the glass in our DFT code, once with HSE06 and twice with dielectric-dependent PBE0, 6 runs (90 atoms): 323 to 559 s each on 16 vCPUs (AMD EPYC).", "melt and quench of the insulator on the channel with PET-MAD, 10 runs (207 atoms): 811 to 1,069 s each on 16 vCPUs (AMD EPYC, Intel Xeon).", "r²SCAN relaxation of the stack in our DFT code, 10 runs (207 atoms): 183 to 457 s each on 16 vCPUs (AMD EPYC, Intel Xeon)."]}